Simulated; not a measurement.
{"formula": "PuC10O2N2H10Cl4", "space_group": "P-1", "property": "magnetic ground state among collinear orders", "method": {"name": "r²SCAN+rVV10", "program": "dft", "known_error": "On compounds of Ce, Yb and the actinides in our tests, it told rightly whether a magnet has a net moment or is an antiferromagnet in 29 of 41, and gave moments to 30 of 43 that have no magnetic order."}, "notes": ["The moments are spins alone, and a site's is that within a sphere whose radius is about 0.4 of its atom's shortest bond.", "The values with spin–orbit coupling rest on a further run, with no atom moved and the spins started along c. All the others leave it out. A small change in an actinide's spin doesn't show that the coupling matters little.", "A partly filled 5f shell has several states in r²SCAN, and a calculation can end in one that is up to 0.1 eV per atom above the lowest, with another gap and another ranking of the magnetic orders.", "The moments on plutonium are the spins alone, without the orbital moment, which opposes the spin and is usually as large or larger. The real moments on plutonium, and their order, may be quite different, or they may vanish.", "r²SCAN puts the filled 5f levels of plutonium too high and the empty ones too low, so the real gap may be much wider than r²SCAN's.", "With spin–orbit coupling a gap in r²SCAN+rVV10 is usually too narrow, so it needn't be nearer the real one than the gap without."], "caution": "Some of these results are doubtful; see the notes after them.", "values": {"magnetic_order": "ferromagnetic", "kind_of_order_is_decided_in_this_method": false, "net_moment_μB_per_formula_unit": 2.0, "magnetisation_T": 0.064, "site_moments_μB": {"Pu": 1.62, "O": -0.1}, "with_spin_orbit": {"sizes_of_spin_moments_μB": {"Pu": 1.48}, "net_spin_moment_μB_per_formula_unit": 1.85}, "without_it_on_the_same_k_points": {"sizes_of_spin_moments_μB": {"Pu": 1.62}, "net_spin_moment_μB_per_formula_unit": 2.0}, "list_of_orders": [{"order": "parallel spins", "energy_meV_per_magnetic_atom": 0}, {"order": "spins opposed in all of the Pu–Pu pairs at 5.35 Å, all at 8.59 Å and all at 8.70 Å", "energy_meV_per_magnetic_atom": 0.1}, {"order": "spins opposed in all of the Pu–Pu pairs at 5.35 Å, none at 8.59 Å and all at 8.70 Å", "energy_meV_per_magnetic_atom": 0.1}, {"order": "spins opposed in all of the Pu–Pu pairs at 5.35 Å, none at 8.59 Å and none at 8.70 Å", "energy_meV_per_magnetic_atom": 0.2}]}, "structure": {"cell": {"a": 5.352, "b": 8.594, "c": 8.769, "alpha": 71.17, "beta": 71.49, "gamma": 86.93}, "sites": [["N", "2i", 0.3716, 0.2855, 0.2548], ["H", "2i", 0.1349, 0.4707, 0.1729], ["H", "2i", 0.2118, 0.6314, 0.3435], ["H", "2i", 0.2938, 0.7549, 0.4769], ["H", "2i", 0.336, 0.2251, 0.1798], ["H", "2i", 0.3882, 0.895, 0.659], ["Pu", "1a", 0, 0, 0], ["C", "2i", 0.2565, 0.428, 0.2547], ["C", "2i", 0.3023, 0.5145, 0.3515], ["C", "2i", 0.4199, 0.6972, 0.5521], ["C", "2i", 0.4696, 0.4537, 0.4498], ["C", "2i", 0.4716, 0.7793, 0.651], ["O", "2i", 0.3227, 0.9452, 0.9244], ["Cl", "2i", 0.0228, 0.9299, 0.3146], ["Cl", "2i", 0.1538, 0.3075, 0.9467]], "relaxed_in": "r²SCAN+rVV10", "starting_structure": "a measured one from the Crystallography Open Database"}, "ground_state": {"method": "r²SCAN+rVV10", "program": "dft", "energy_above_hull_meV_per_atom": 239}, "notes_on_the_results": {"notes": ["By their coarse meshes of k-points, the list's energies can be several meV off.", "The lowest orders that were compared lie within 1 meV per magnetic atom of each other, so in this method the crystal would order only below about 10 K, if at all, unless other pairs of spins couple more strongly.", "The magnetic order is undecided, since the lowest states are too close to rank with confidence. One of them has opposed spins and no net moment, and the values are for another.", "This is the lowest state found from nine collinear starts. The list's distances and energies, per Pu, are from rougher runs with fewer k-points, on the structure relaxed from parallel spins. With the full k-points, and relaxed only where that promised a gain, the best other state lies within 0.1 meV per Pu of it. In the rougher runs, an opposed order at +0.3 meV per Pu has a gap in r²SCAN+rVV10 that is 0.06 eV wider than parallel spins'. The list leaves out further states, from +0.2 up."]}}